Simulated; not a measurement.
{"formula": "AlSnO(BO3)", "space_group": "Pnma", "property": "refractive index and optical absorption", "method": {"name": "r²SCAN by independent particles, moved to HSE06's gap, without excitons, local fields, phonons or spin–orbit coupling", "program": "dft", "known_error": "In our tests on 54 crystals with direct gaps over 1.2 eV, it missed the refractive index measured below the gap by 3% on average, while Abbe numbers were about a quarter too high, and absorption near the edge was often only half the measured."}, "notes": ["Local fields, which are strong in a molecule or a molecular ion, would lower the index most along its bonds, and can halve the birefringence.", "The onsets share the error of HSE06's gap. In our tests on 31 oxides and halides of Zn, Cd, Ga, In, Ge, Sn or Sb, HSE06's gap was nearly always narrower than the measured one, by 0.55 eV on average.", "The remaining notes are on the crystal's structure and ground state.", "The gap in r²SCAN is typically 20 to 30% too narrow, by our tests."], "values": {"refractive_index_at_long_wavelengths": 1.99, "electronic_permittivity": 3.96, "refractive_index_at_589_nm": 2.06, "refractive_index_at_589_nm_by_polarisation": {"along a": 1.97, "along b": 2.19, "along c": 2.01}, "birefringence_at_long_wavelengths": 0.16, "birefringence_at_589_nm": 0.215, "abbe_number": 19, "onset_of_direct_absorption_at_1_per_μm_eV": 4.01, "onset_above_band_gap_eV": 0.35, "onset_of_direct_absorption_at_10_per_μm_eV": 4.12, "direct_absorption_at_589_nm_per_μm": 0, "efficiency_of_an_ideal_solar_cell_0.5_μm_thick_by_direct_absorption_percent": 0.1}, "structure": {"cell": {"a": 7.226, "b": 5.69, "c": 7.746}, "sites": [["Al", "4a", 0, 0, 0], ["Sn", "4c", 0.0933, 0.25, 0.3618], ["B", "4c", 0.2743, 0.25, 0.7646], ["O", "4c", 0.1572, 0.25, 0.9034], ["O", "4c", 0.4009, 0.25, 0.3808], ["O", "8d", 0.1637, 0.5419, 0.1928]], "relaxed_in": "r²SCAN", "starting_structure": "a guess, made by putting other elements into another crystal's structure, and relaxing or resizing it with learned potentials"}, "ground_state": {"method": "r²SCAN", "program": "dft", "energy_above_hull_meV_per_atom": 0, "magnetic_order": "none"}, "notes_on_the_results": {"notes": ["Every transition is moved up by 0.53 eV, which makes the least direct gap 3.66 eV, as in HSE06. That is also its band gap.", "The transition across r²SCAN's least direct gap, at Γ, is forbidden or nearly so: its Kane energy 2|p|²/m is under 0.01 eV. The first transition at that point whose mean Kane energy is 1 eV or more lies 0.37 eV higher.", "Direct absorption that is under 1 per μm, but can still matter in a thick piece, begins at the least direct gap of 3.66 eV.", "Some polarisation reaches 1 per μm at 4.00 eV, and at 4.24 eV all of them do, a spread of 0.24 eV. By axis, it is first reached at 4.24 eV along a, 4.00 eV along b and 4.19 eV along c.", "Up to 11 eV, the mean ε₂, smoothed, has peaks of 5.6 at 4.5 eV, 3.5 at 7.2 eV and 2.8 at 9.7 eV."]}, "run_times": {"this_property": ["HSE06 single point with band energies (28 atoms, 16 k-points, bands at 1 k-point): 21 s on 16 vCPUs (AMD EPYC).", "r²SCAN single point with independent-particle optics, 2 runs (28 atoms, 54 k-points): 25 s (1 k-point for the optics, 42 empty bands) and 7.8 min (74 empty bands) on 4 vCPUs (AMD EPYC).", "Together these used 39 vCPU-minutes."]}}